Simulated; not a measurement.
{"material": "amorphous C₈₀H₂₀ at 2.310 g/cm³", "family": "covalent amorphous films", "design": {"base": "C", "second": "H", "second_percent": 20, "third": null, "third_percent": 0, "fourth": null, "fourth_percent": 0, "packing": 76}, "nominal_atomic_percent": {"C": 80.0, "H": 20.0}, "method": "One cell of this glass, which learned potentials quenched from the melt and DFT then relaxed. One cell's values scatter about the glass's. Springs hindered gas molecules from forming while it was hot, and where there is Si they also hinder any O from bonding to C or H. The density is an input. So fast a quench leaves far more dangling bonds than a real film has, and the composition may really crystallise or unmix. VASP then calculated the cells in r²SCAN+rVV10 at one k-point, without spin. A cell counts as relaxed if no force is over 0.15 eV/Å. A learned potential proposes how the ions follow a strain or a field, and directions in which it slides are pinned. That can leave one cell's modulus a fifth too high. The moduli are Voigt's averages, an upper bound. Neighbours are counted within 0.4 Å of the sum of their covalent radii but not across four-membered rings, and their means are over the atoms other than hydrogen. The mean bond length averages each kind of bond's median, and leaves out bonds to hydrogen. The formation energy is from the elements' crystals and molecules, whose runs had their own cutoff and k-meshes, with no correction. The electrons' responses are plain r²SCAN's. The spectrum is of independent electrons on a finer mesh, with the empty bands raised by HSE06's shift. The index is at 633 nm, from ε∞ in a finite field, with that spectrum's dispersion. A defect's absorption can pull a cell's index below √ε∞.", "check_against_measurements": {"summary": "Against measurements on deposited films, at their measured densities, this method's mean error, and its root-mean-square error in a change, were: Young's modulus 15% high and 31% (9 cases, and 4 with no value); index 31% high and 76% (10 cases, and 7 with no value); dielectric constant κ 4% low and 23% (13 cases, and 1 with no value). Over amorphous materials of all sorts, they were 1% high and 2% for 50 bond lengths, and 1% high and 13% for 53 coordination numbers. The index did no better than predicting no change. No formation energy or thermal conductivity was compared.", "properties": {"Young's modulus": {"bar": "missed, with an error in a change of 31%, against a bar of 22% and 143% for predicting no change", "least_change_taken_as_resolved": "37%"}, "dielectric constant κ": {"bar": "missed, with an error in a change of 23%, against a bar of 15% and 40% for predicting no change", "least_change_taken_as_resolved": "27%"}, "mean bond length": {"bar": "missed, with an error in a change of 2.7% among films, against a bar of 2% and 22% for predicting no change", "least_change_taken_as_resolved": "4%"}, "mean coordination number": {"bar": "missed, with an error in a change of 13% (15% among films), against a bar of 10% and 69% for predicting no change", "least_change_taken_as_resolved": "17%"}}, "failed": {"refractive index": "an error in a change of 76%, against a bar of 3.5% and 18% for predicting no change"}}, "atoms_in_the_cell": {"C": 95, "H": 24}, "density_g_per_cm3": 2.31, "youngs_modulus_gpa": 304.961, "mean_coordination": 3.411, "mean_bond_length_angstrom": 1.482, "formation_energy_ev_per_atom": 0.386, "pressure_gpa": 6.477, "bulk_modulus_gpa": 185.648, "shear_modulus_gpa": 124.35, "failures": [], "structure_from_the_learned_potential": {"cubic_cell_side_angstrom": 9.426, "positions_angstrom": {"C": [[0.278, 5.282, 6.264], [0.999, 5.328, 2.585], [1.376, 5.583, 4.016], [3.436, 2.985, 1.017], [6.987, 0.393, 4.329], [5.05, 5.403, 3.485], [0.147, 6.272, 7.466], [7.785, 8.222, 8.956], [3.417, 3.502, 2.481], [3.793, 1.722, 7.357], [6.414, 1.338, 2.089], [9.315, 4.342, 9.133], [8.986, 3.91, 1.052], [4.061, 8.76, 8.189], [7.629, 7.989, 7.463], [4.418, 4.467, 2.512], [2.368, 2.907, 9.303], [0.865, 7.542, 7.675], [5.425, 8.903, 7.624], [1.115, 1.433, 4.909], [7.346, 2.474, 7.044], [5.022, 4.638, 1.197], [1.951, 1.357, 6.028], [6.034, 2.852, 7.14], [5.52, 4.103, 7.413], [6.144, 5.279, 7.117], [3.747, 2.253, 4.63], [8.939, 7.434, 5.474], [8.46, 1.11, 8.701], [8.298, 6.842, 6.762], [5.906, 6.391, 7.948], [0.056, 1.972, 8.746], [4.163, 8.54, 5.47], [3.147, 0.476, 7.896], [1.124, 7.69, 9.012], [0.18, 5.643, 8.858], [1.066, 8.62, 6.69], [2.056, 7.577, 2.231], [0.341, 4.108, 2.258], [9.211, 8.937, 5.867], [3.066, 6.32, 5.619], [3.522, 7.468, 6.248], [3.136, 5.145, 6.358], [0.043, 3.235, 8.021], [6.794, 9.191, 5.522], [1.711, 8.814, 0.148], [8.145, 0.067, 0.254], [6.059, 0.732, 7.856], [5.253, 1.744, 7.523], [0.264, 6.133, 4.993], [2.141, 8.748, 1.454], [6.927, 0.219, 1.226], [7.356, 5.524, 6.199], [3.501, 6.374, 8.376], [5.613, 8.52, 6.069], [8.397, 6.637, 4.388], [4.365, 3.905, 0.301], [3.566, 7.517, 7.616], [2.82, 7.522, 3.494], [0.776, 6.556, 0.364], [7.836, 3.132, 1.142], [8.407, 3.384, 7.021], [6.336, 8.448, 1.283], [4.203, 4.024, 8.243], [6.247, 6.367, 9.334], [5.145, 8.06, 2.045], [1.377, 1.787, 0.013], [2.517, 6.463, 4.309], [7.873, 9.223, 6.589], [1.425, 2.429, 3.88], [3.239, 1.845, 5.904], [3.299, 2.868, 8.121], [5.19, 2.067, 4.255], [8.303, 1.012, 4.098], [7.498, 1.07, 7.533], [3.434, 5.188, 7.706], [5.6, 6.808, 2.834], [6.887, 7.584, 0.287], [3.889, 8.469, 3.975], [8.518, 2.125, 3.195], [1.791, 0.399, 7.189], [0.298, 2.917, 3.149], [9.377, 0.635, 4.884], [5.788, 0.783, 3.447], [4.801, 9.049, 3.138], [1.933, 0.579, 8.745], [6.574, 5.128, 3.583], [6.087, 5.522, 1.003], [7.112, 5.975, 4.756], [6.154, 7.707, 7.326], [6.745, 5.949, 2.266], [7.535, 2.323, 2.223], [1.24, 6.449, 1.715], [2.831, 2.754, 3.663], [8.434, 4.546, 6.36]], "H": [[6.389, 6.754, 4.947], [5.615, 1.833, 1.535], [8.551, 7.016, 3.392], [1.898, 3.893, 9.333], [1.58, 4.613, 4.453], [4.57, 5.471, 4.445], [3.635, 6.408, 0.018], [4.3, 7.856, 1.393], [5.486, 2.894, 3.626], [3.104, 4.187, 5.856], [2.648, 0.168, 1.904], [6.02, 7.317, 3.68], [3.83, 1.953, 1.071], [4.18, 8.688, 9.266], [7.177, 3.121, 0.283], [1.684, 8.235, 5.875], [3.819, 0.106, 5.762], [1.029, 3.407, 7.588], [7.705, 6.398, 2.06], [5.793, 2.136, 5.146], [9.011, 9.329, 0.91], [1.14, 4.64, 6.3], [6.925, 4.104, 3.587], [1.238, 1.557, 1.07]]}}, "structure_relaxed_by_dft": {"cubic_cell_side_angstrom": 9.426, "positions_angstrom": {"C": [[0.281, 5.288, 6.266], [0.992, 5.337, 2.575], [1.35, 5.586, 4.021], [3.427, 2.976, 0.993], [6.975, 0.37, 4.32], [5.04, 5.364, 3.506], [0.167, 6.266, 7.453], [7.816, 8.204, 8.962], [3.389, 3.496, 2.459], [3.795, 1.742, 7.336], [6.403, 1.319, 2.077], [9.353, 4.326, 9.115], [8.968, 3.91, 1.049], [4.057, 8.797, 8.166], [7.599, 7.961, 7.48], [4.404, 4.453, 2.503], [2.368, 2.908, 9.299], [0.945, 7.527, 7.648], [5.421, 8.929, 7.604], [1.095, 1.439, 4.909], [7.37, 2.464, 7.035], [5.025, 4.609, 1.199], [1.931, 1.392, 6.019], [6.066, 2.851, 7.136], [5.529, 4.109, 7.4], [6.146, 5.286, 7.172], [3.738, 2.27, 4.61], [8.919, 7.43, 5.496], [8.455, 1.113, 8.701], [8.284, 6.824, 6.791], [5.662, 6.409, 8.014], [0.065, 1.961, 8.731], [4.128, 8.587, 5.441], [3.15, 0.495, 7.871], [1.194, 7.671, 8.99], [0.201, 5.64, 8.848], [1.081, 8.633, 6.665], [2.048, 7.594, 2.253], [0.335, 4.096, 2.245], [9.195, 8.929, 5.885], [3.052, 6.33, 5.605], [3.527, 7.494, 6.218], [3.053, 5.16, 6.415], [0.08, 3.223, 8.001], [6.78, 9.184, 5.521], [1.748, 8.814, 0.142], [8.152, 0.06, 0.25], [6.06, 0.746, 7.86], [5.261, 1.761, 7.516], [0.228, 6.135, 4.977], [2.158, 8.759, 1.448], [6.935, 0.197, 1.232], [7.354, 5.542, 6.266], [4.014, 6.398, 8.278], [5.578, 8.552, 6.079], [8.341, 6.656, 4.416], [4.39, 3.874, 0.289], [3.582, 7.56, 7.569], [2.796, 7.544, 3.489], [0.809, 6.547, 0.353], [7.81, 3.144, 1.132], [8.443, 3.362, 6.988], [6.378, 8.406, 1.302], [4.215, 4.01, 8.229], [6.313, 6.324, 9.392], [5.165, 8.022, 2.049], [1.375, 1.784, 0.02], [2.5, 6.467, 4.328], [7.86, 9.209, 6.606], [1.408, 2.43, 3.872], [3.23, 1.889, 5.89], [3.259, 2.885, 8.085], [5.186, 2.08, 4.228], [8.295, 0.998, 4.089], [7.5, 1.056, 7.533], [3.524, 5.198, 7.681], [5.611, 6.791, 2.87], [6.973, 7.53, 0.323], [3.852, 8.506, 3.953], [8.501, 2.114, 3.183], [1.8, 0.412, 7.179], [0.278, 2.917, 3.14], [9.355, 0.622, 4.883], [5.782, 0.774, 3.44], [4.786, 9.052, 3.114], [1.93, 0.588, 8.725], [6.561, 5.095, 3.64], [6.101, 5.506, 1.028], [7.068, 5.979, 4.812], [6.108, 7.704, 7.362], [6.746, 5.922, 2.322], [7.513, 2.324, 2.216], [1.236, 6.449, 1.721], [2.803, 2.761, 3.642], [8.44, 4.543, 6.365]], "H": [[6.321, 6.735, 5.009], [5.598, 1.806, 1.515], [8.473, 7.074, 3.427], [1.857, 3.887, 9.331], [1.55, 4.612, 4.452], [4.535, 5.418, 4.457], [3.85, 6.433, 9.359], [4.346, 7.812, 1.36], [5.471, 2.896, 3.581], [2.884, 4.195, 5.952], [2.645, 0.192, 1.905], [5.99, 7.315, 3.726], [3.834, 1.95, 1.063], [4.174, 8.701, 9.247], [7.157, 3.115, 0.265], [1.671, 8.257, 5.825], [3.764, 0.135, 5.756], [1.081, 3.382, 7.566], [7.723, 6.341, 2.113], [5.8, 2.175, 5.113], [9.015, 9.307, 0.911], [1.131, 4.634, 6.279], [6.935, 4.074, 3.675], [1.247, 1.555, 1.079]]}}, "run_times": ["melt and quenches on learned NEPs in LAMMPS, and an anneal on PET-MAD-S 1.6, 6 runs (113 to 119 atoms): 3,321 to 5,335 s each on 4 vCPUs (Intel Xeon).", "r²SCAN+rVV10 relaxation in VASP, 5 runs (113 to 119 atoms): 345 to 608 s each on 16 vCPUs (AMD EPYC, Intel Xeon).", "r²SCAN response to a field in VASP, with no result, 3 runs: 49 to 3,457 s each on 16 vCPUs (AMD EPYC).", "r²SCAN+rVV10 elastic constants in VASP, 5 runs (113 to 119 atoms): 579 to 840 s each on 16 vCPUs (AMD EPYC).", "HSE06 levels in VASP, 4 runs (113 to 119 atoms): 47 to 318 s each on 16 vCPUs (AMD EPYC, Intel Xeon).", "r²SCAN optical spectrum in VASP, 4 runs (113 to 119 atoms): 203 to 501 s each on 16 vCPUs (AMD EPYC).", "r²SCAN response to a field in VASP (113 atoms): 1,530 s on 16 vCPUs (AMD EPYC).", "r²SCAN+rVV10 force constants in VASP (113 atoms): 793 s on 16 vCPUs (AMD EPYC)."]}